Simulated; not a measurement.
{"series": "Scattering at W(110), with about 8 annealed adsorbed atoms on each nm²", "what_changes": "the element", "about": "These values are gathered from the members' own records, and the series may have further members that aren't given here. A pair of members is compared in the methods that have both. The methods disagree on it if two put it in opposite orders, each by more than any stated margin, and it's otherwise too close to tell if one is within that margin. Signs are counted likewise. A percentage is null where the mean size is within the margin. Agreement between methods doesn't show that they're right.", "quantities": [{"quantity": "drift_lost", "methods_and_checks": ["Plane-wave PAW DFT in the DFT code gave the probabilities with which the face reflects each Bloch state at the Fermi level of a half-infinite crystal into each other one. Boltzmann's equation then gave what that costs a current along the face, with the crystal's own band velocities and one mean free path for all states. Nothing is fitted. Structures were relaxed in r²SCAN (with rVV10 under a sheet), in cells about 1 nm wide, but for steps and ordered layers. A learned potential first relaxed any defects and roughness, and annealed or melted any cover that was laid at random, which may have ordered. All methods share those structures. Faces and their endings were chosen by their geometry, and not by their energies. drift_lost is 0 for a face that keeps every electron's velocity along it, and 1 for a diffuse one, and it passes 1 where electrons are turned back. One minus it is the specularity that gives a thick film the same resistivity under Fuchs' boundary condition on this crystal's own Fermi surface. That isn't the one that the free-electron formula would fit, nor the share that keeps its wavevector. The added resistivity times the thickness is for one such face on a film that is much thicker than the mean free path, and doesn't depend on that path. Both are means over the current's directions in the face, unless one is named. A point defect's cross-section is the rise in drift_lost over the flat bare face's, times the area for each defect. The atoms are frozen. Left out are roughness on scales beyond the cell, any conduction by surface states or by a covering layer itself, collisions while an electron lingers at the face, and a thin film's own quantised bands. This method missed its lab check. The main method differed from 14 measured rises in resistivity of thin single-crystal films, of 6 elemental metals, by a factor of 1.8 on average (all too low), with a guessed roughness or cover and the other face diffuse. In the one magnet it was over fourfold too low. It differed from 12 measured effects of covering or roughening a face by a factor of 2.0 on average, and on differences between one metal's covers did hardly better than predicting none. Nearly all of those measurements are from one laboratory. No compound has a firm check. Earlier calculations of scattering at faces missed too. For adsorbates in eight small cells, a cutoff of 570 eV, a thicker slab and a denser self-consistent mesh each moved drift_lost by at most 1.5%, four times the summed k-points by at most 3% (but one bare face's by 7%), and a deeper and finer relaxation by at most 6%. Cells 1.5 times as wide moved it by at most 3% for four rough faces and by +13% for an oxidised one, and raised four lone adsorbates' cross-sections by 0 to 23%. A smearing of 0.2 eV can itself change a face's reflections. Quantum wave packets, in tight-binding models fitted to DFT, were run on wide unrelaxed films 4 to 10 nm thick, with a lifetime of 15 fs. Their rise over the bulk's resistivity was the following multiple of this model's for the same finite film: 1.07 to 1.4 for rough Cu(111) and Cu(100), 1.4 to 1.6 for rough Rh(111), 1.6 to 2.4 for rough Mo(100), 0.8 to 0.9 for flat Cu(111), 1.2 to 1.3 for flat Rh(111), and 1.6 to 1.9 for flat Mo(100). On flat Cu(100) they gave a rise of 2 to 4%, where this model gives under 0.5%."], "members": [{"member": "flat and bare", "r²SCAN": 0.041, "PBEsol": 0.06, "LAK": 0.028, "PBEsol+SOC": 0.067}, {"member": "about 8 C atoms on each nm², laid at random and annealed", "note": "Its two samples' drift_lost differs by 0.10.", "r²SCAN": 0.689, "PBEsol": 0.729, "LAK": 0.671, "PBEsol+SOC": 0.731}, {"member": "about 8 F atoms on each nm², laid at random and annealed", "r²SCAN": 0.496, "PBEsol": 0.532, "LAK": 0.456, "PBEsol+SOC": 0.53}, {"member": "about 8 H atoms on each nm², laid at random and annealed", "r²SCAN": 0.229, "PBEsol": 0.26, "LAK": 0.205, "PBEsol+SOC": 0.256}, {"member": "about 8 N atoms on each nm², laid at random and annealed", "r²SCAN": 0.598, "PBEsol": 0.626, "LAK": 0.589, "PBEsol+SOC": 0.63}, {"member": "about 8 O atoms on each nm², laid at random and annealed", "r²SCAN": 0.568, "PBEsol": 0.61, "LAK": 0.55, "PBEsol+SOC": 0.624}], "agreement": {"margin": 0.02, "all methods": {"on_each_member's_sign": {"agree": 6, "disagree": 0}, "on_each_pair's_order": {"agree": 14, "disagree": 0, "too_close_to_tell": 1}}, "PBEsol against r²SCAN": {"on_each_member's_sign": {"agree": 6, "disagree": 0}, "on_each_pair's_order": {"agree": 14, "disagree": 0, "too_close_to_tell": 1}, "mean_difference": 0.0327, "mean_absolute_difference_as_percent_of_the_mean_size": 7.5, "mean_absolute_difference_in_changes_between_members_as_percent_of_their_mean_size": 3.5}, "LAK against r²SCAN": {"on_each_member's_sign": {"agree": 6, "disagree": 0}, "on_each_pair's_order": {"agree": 15, "disagree": 0}, "mean_difference": -0.0203, "mean_absolute_difference_as_percent_of_the_mean_size": 4.7, "mean_absolute_difference_in_changes_between_members_as_percent_of_their_mean_size": 4.3}, "PBEsol+SOC against r²SCAN": {"on_each_member's_sign": {"agree": 6, "disagree": 0}, "on_each_pair's_order": {"agree": 14, "disagree": 0, "too_close_to_tell": 1}, "mean_difference": 0.0362, "mean_absolute_difference_as_percent_of_the_mean_size": 8.3, "mean_absolute_difference_in_changes_between_members_as_percent_of_their_mean_size": 4.5}}}]}